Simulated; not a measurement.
{"formula": "NiHf2N2", "space_group": "I4/mmm", "property": "electric field gradients and quadrupole couplings", "method": {"name": "r²SCAN", "program": "our DFT code", "known_error": "In our tests on 74 crystals, 83 quadrupole couplings of various elements lay typically 10% from the measured ones, and within 25% four times in five, though small ones can be far off."}, "notes": ["The gradients are for atoms at rest. Vzz is the tensor's principal value of largest size. A coupling is the size of eQVzz/h, for the isotope's tabulated quadrupole moment Q (Stone, IAEA, INDC(NDS)-0833, 2021).", "Spin–orbit coupling is left out, which can move the gradients at and beside Hf. In our tests it moved some heavy elements' by next to nothing, and Bi's in Bi₂Se₃ by over half.", "The gradient at Ni is less sure than the known error says. In our repeats of gradients over 0.3 × 10²¹ V/m² that passed our other checks, our DFT code's and VASP's sizes differed by over a quarter at 17 of 48 sites of Ni and 12 of 44 of Ir, against 4% of all others."], "caution": "Some of these results are doubtful; see the notes after them.", "values": {"sites": {"Ni": {"Vzz_1e21_V_per_m2": 3.26, "asymmetry": 0.0, "isotope": "61Ni", "quadrupole_coupling_size_MHz": 12.8, "highest_NQR_line_MHz": 6.39}, "Hf": {"Vzz_1e21_V_per_m2": 8.67, "asymmetry": 0.0, "isotope": "177Hf", "quadrupole_coupling_size_MHz": 707, "highest_NQR_line_MHz": 151}, "N": {"Vzz_1e21_V_per_m2": 2.52, "asymmetry": 0.0, "Vzz_axis": "along c (towards a neighbouring Ni)", "isotope": "14N", "quadrupole_coupling_size_MHz": 1.25, "highest_NQR_line_MHz": 0.934}}}, "structure": {"cell": {"a": 3.159, "c": 11.702}, "sites": [["Ni", "2a", 0, 0, 0], ["Hf", "4e", 0, 0, 0.3554], ["N", "4e", 0, 0, 0.1646]], "relaxed_in": "r²SCAN", "starting_structure": "a calculated one, made by putting other elements into a structure from the Materials Project or the Crystallography Open Database and relaxing it with the learned potential PET-OMat"}, "ground_state": {"method": "r²SCAN", "program": "our DFT code", "energy_above_hull_meV_per_atom": 0, "magnetic_order": "none"}, "notes_on_the_results": {"notes": ["By Löwdin's projections, N's p orbital along the axis of Vzz holds 1.37 electrons, and the two across it 1.46 each on average. These counts move charge from anions to cations, so they compare only between sites with like neighbours, and to about 0.03 electron. In our tests an imbalance of under 0.2 electron followed the gradient poorly.", "At Ni and Hf, a coarser mesh of k-points may change the gradient by up to a quarter, or by 0.04 × 10²¹ V/m² where it is small."]}, "run_times": {"this_property": ["Our DFT code, r²SCAN single point with electric field gradients, 2 runs (5 atoms): 19 s (3,087 k-points) and 34 s (6,561 k-points) on 4 vCPUs (AMD EPYC).", "Our DFT code, r²SCAN single point (5 atoms, 1,728 k-points): 17 s on 4 vCPUs (AMD EPYC).", "Together these used 4.7 vCPU-minutes."]}}